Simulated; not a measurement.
{"formula": "Tl2Pb2Te3", "space_group": "C2/m", "property": "refractive index and optical absorption", "method": {"name": "r²SCAN+rVV10 by independent particles, moved to HSE06's gap, without excitons, local fields, phonons or spin–orbit coupling", "program": "dft", "known_error": "In our test on PbTe, whose gap spin–orbit coupling nearly closes, this method falsely made it a solar cell of 28% efficiency."}, "notes": ["If p, d or f levels of Tl, Pb and Te form a band edge, spin–orbit coupling mixes them, which can brighten a weak or forbidden transition, though not one that parity forbids, and can shrink the spread between polarisations.", "The onsets share the error of HSE06's gap. In our tests on 56 compounds of Tl, Pb or Bi, HSE06 without spin–orbit coupling missed the measured gap by 0.5 eV on average, and was usually too wide.", "Coordinates of k are in the reciprocal axes of the conventional cell.", "The remaining notes are on the crystal's structure and ground state.", "The ground state's two gaps alone don't show whether spin–orbit coupling has inverted the bands.", "Without spin–orbit coupling, the gap in r²SCAN+rVV10 of a compound of Pb, Bi or Po can be far wider than the real one, as it is in PbTe and Bi₂Te₃.", "With spin–orbit coupling a gap in r²SCAN+rVV10 is usually too narrow, unless the bands are inverted, so it needn't be nearer the real one than the gap without."], "caution": "Some of these results are doubtful; see the notes after them.", "values": {"refractive_index_at_long_wavelengths": 4.08, "electronic_permittivity": 16.7, "refractive_index_at_589_nm": 5.86, "refractive_index_at_589_nm_by_polarisation": {"at 24° from c": 4.77, "at 23° from a": 6.25, "along b": 6.44}, "birefringence_at_long_wavelengths": 0.47, "birefringence_at_589_nm": 1.667, "abbe_number": null, "onset_of_direct_absorption_at_1_per_μm_eV": 1.45, "onset_above_band_gap_eV": 0.58, "onset_of_direct_absorption_at_10_per_μm_eV": 1.79, "direct_absorption_at_589_nm_per_μm": 53, "efficiency_of_an_ideal_solar_cell_0.5_μm_thick_by_direct_absorption_percent": 17.5}, "structure": {"cell": {"a": 15.307, "b": 4.617, "c": 6.982, "beta": 91.23}, "sites": [["Tl", "4i", 0.1034, 0, 0.4173], ["Pb", "4i", 0.3651, 0, 0.1368], ["Te", "2a", 0, 0, 0], ["Te", "4i", 0.2765, 0, 0.7513]], "relaxed_in": "r²SCAN+rVV10", "starting_structure": "a calculated one from the Alexandria database"}, "ground_state": {"method": "r²SCAN+rVV10", "program": "dft", "energy_above_hull_meV_per_atom": 66, "magnetic_order": "none"}, "notes_on_the_results": {"notes": ["Spin–orbit coupling takes much of HSE06's least direct gap, so this spectrum, which lacks it, may be far from the real one.", "Every transition is moved up by 0.21 eV, which makes the least direct gap 1.20 eV, as in HSE06. The band gap in HSE06 is 0.87 eV, and without phonons nothing is absorbed between the two.", "The transition across r²SCAN+rVV10's least direct gap, at the zone-boundary point k = (1, 0, −0.5), is weak: its Kane energy 2|p|²/m is 0.67 eV, as a mean over polarisations. The first transition at that point whose mean Kane energy is 1 eV or more lies 0.87 eV higher.", "Some polarisation reaches 1 per μm at 1.33 eV, and at 1.57 eV all of them do, a spread of 0.24 eV. The first polarisation lies at 24° from c and the last at 25° from a, 89° apart.", "Up to 8 eV, the mean ε₂, smoothed by 0.1 eV, has a peak of 34 at 2.6 eV.", "Light of 589 nm lies above the direct gap, so the index there is the real part of a complex one, which we haven't tested and which can change fast with the wavelength. The mean index doesn't rise from 656 nm to 486, where it is 6.31 and 4.96, so it has no Abbe number.", "Sunlight (AM1.5G) offers 52.1 mA/cm² above the band gap of 0.87 eV, of which a film 500 nm thick on a mirror, with no reflection at its front, absorbs 33.1 by direct transitions. With only the radiative loss of a perfect absorber with that gap, a film's efficiency would be 17.5%. With so indirect a gap a real film also absorbs with a phonon's help, as silicon does, and could be far more efficient.", "Spin–orbit coupling, which is left out, narrows the least direct gap by 0.58 eV, and may move the onsets by as much. A solar cell's efficiency could be far from this one.", "Spin–orbit coupling may invert these bands, which would make this spectrum's edge false."]}, "run_times": {"this_property": ["HSE06 single point with band energies (7 atoms, 72 k-points, bands at 7 k-points): 15 s on 16 vCPUs (AMD EPYC).", "r²SCAN+rVV10 single point with independent-particle optics (7 atoms, 144 k-points, 94 bands, k·p interpolation between the k-points): 87 s on 4 vCPUs (Intel Xeon).", "r²SCAN+rVV10 single point with independent-particle optics (7 atoms, 144 k-points, 1 k-point for the optics, 13 empty bands): 38 s on 4 vCPUs (Intel Xeon).", "Together these used 12 vCPU-minutes."]}}